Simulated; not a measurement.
{"formula": "RbF", "space_group": "Fm-3m", "property": "the electronic permittivity and Born charges in a chosen functional, on the same structure", "method": {"name": "the electrons' response, starting from the crystal as relaxed in r²SCAN", "program": "our DFT code", "settings": {"functional": "hse06"}, "run_in": "HSE06", "as_run": ["Our DFT code calculated the response to a field by perturbation theory in HSE06, on the structure from r²SCAN."], "by_quantity": ["birefringence: HSE06, on the structure from r²SCAN, of the electrons alone, at long wavelengths; in size", "electronic permittivity: HSE06, on the structure from r²SCAN", "refractive index: HSE06, on the structure from r²SCAN, of the electrons alone, at long wavelengths"], "in_general": "Perturbation theory in the chosen functional, with no U, gives the electrons' response to a uniform field, with local fields and exchange and correlation. The structure and magnetic order stay the ground state's, so a difference between functionals is the electrons' alone. Against about 20 crystals' measurements, the mean permittivity in PBEsol was typically 10% high, in r²SCAN 4% high and in HSE06 2% off, more at narrow gaps. Our DFT code, or in a repeat VASP, gives the permittivity and the Born charges, and our own scripts impose the crystal's symmetry and the charges' sum rule, and take square roots for the indices."}, "notes": ["Our DFT code calculated the response to a field by perturbation theory in HSE06, on the structure from r²SCAN."], "structure": {"cell": {"a": 5.636}, "sites": [["Rb", "4a", 0, 0, 0], ["F", "4b", 0.5, 0.5, 0.5]], "relaxed_in": "r²SCAN", "starting_structure": "a measured one from the Crystallography Open Database"}, "values": {"electronic_permittivity_in_HSE06": 1.99, "refractive_index_in_HSE06": 1.412, "birefringence_in_HSE06": 0}, "notes_on_the_results": {"notes": ["Electronic permittivity ε∞, with the ions held: 1.99. Well below the gap and above the vibrations, the mean gives a refractive index of 1.412.", "Born charges in e, as means over directions: Rb +1.20, F −1.20."]}, "run_times": {"this_calculation": ["Our DFT code, HSE06 single point (2 atoms, 4×4×4 k-mesh): 2 s on 16 vCPUs (Intel Xeon).", "Our DFT code, HSE06 DFPT permittivity and Born charges with their ground state (2 atoms, 4×4×4 k-mesh, 4×4×4 k-mesh for the field's response in a reduced basis, 3×3×3 k-mesh for the exact exchange in that response): 11 s on 16 vCPUs (Intel Xeon).", "Together these used 3.5 vCPU-minutes."]}}